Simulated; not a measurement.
{"formula": "Mo2Se3S", "space_group": "P-6m2", "property": "effective masses", "method": {"name": "r²SCAN+rVV10 without spin–orbit coupling or phonons, as the bare bands' conductivity masses, averaged over each edge's carriers at 300 K", "program": "The DFT code and BoltzTraP2 26.3.1", "known_error": "In our tests against HSE06 with spin–orbit coupling, r²SCAN's mean masses were 8% off for the electrons of 12 semiconductors and 13% off for the holes of nine, which were mostly too light."}, "notes": ["A carrier's mass is the harmonic mean over directions.", "The distance to the next band is the least at one k-point, among the states within 0.1 eV of the edge.", "Values are capped at 50 mₑ. A heavier mass is only rough, and the interpolation's noise can make it far too light."], "caution": "The crystal's structure or ground state is in some doubt; see the notes after the results.", "structure": {"cell": {"a": 3.27, "c": 25.868}, "sites": [["Mo", "1a", 0, 0, 0], ["Mo", "1b", 0, 0, 0.5], ["Mo", "2h", "1/3", "2/3", 0.2456], ["Se", "2g", 0, 0, 0.1811], ["Se", "2g", 0, 0, 0.3102], ["Se", "2h", "1/3", "2/3", 0.4355], ["S", "2h", "1/3", "2/3", 0.059]], "relaxed_in": "r²SCAN+rVV10", "starting_structure": "a calculated one from the Alexandria database"}, "values": {"electron_mass_mₑ": 0.62, "electron_masses_by_direction_mₑ": {"in the ab plane": 0.41, "along c": "over 50"}, "electron_density_of_states_mass_mₑ": 1.2, "effective_density_of_conduction_states_at_300_K_per_cm3": 3.3e+19, "conduction_bottom_at": "K", "distance_to_the_next_conduction_band_eV": 0.89, "hole_mass_mₑ": 0.97, "hole_masses_by_direction_mₑ": {"in the ab plane": 0.84, "along c": 1.4}, "hole_density_of_states_mass_mₑ": 0.91, "effective_density_of_valence_states_at_300_K_per_cm3": 2.2e+19, "valence_top_at": "Γ", "distance_to_the_next_valence_band_eV": 0.01}, "ground_state": {"method": "r²SCAN+rVV10", "program": "dft", "energy_above_hull_meV_per_atom": 9, "magnetic_order": "none"}, "notes_on_the_results": {"notes": ["Electrons, whose edge lies at K: 0.41 mₑ in the ab plane and over 100000 along c, with a harmonic mean of 0.62. Their density-of-states mass, with all bands and valleys, is 1.20 mₑ. At the edge's own wavevector, the next band lies 0.95 eV higher. Among the states within 0.1 eV of the edge, that vertical distance falls to about 0.89 eV.", "The remaining notes are on the crystal's structure and ground state.", "The crystal's relaxation began in space group P3m1 with 12 atoms in the primitive cell, and ended within 0.03 Å of the higher symmetry of space group P-6m2.", "In r²SCAN+rVV10, a gap as narrow as this crystal's is often half the real one, or less."]}, "run_times": {"this_property": ["r²SCAN+rVV10 single point with band energies, 6 runs (12 atoms, 200 k-points): from 12 s (bands at 42 k-points) to 26 s (bands at 320 k-points) on 16 vCPUs (AMD EPYC), summing to 1.7 min.", "r²SCAN+rVV10 single point with band energies (12 atoms, 200 k-points, bands at 1 k-point): 18 s on 4 vCPUs (AMD EPYC).", "BoltzTraP2, band interpolation and Boltzmann transport (12 atoms, 4 bands, 203 irreducible k-points): 15 s on 4 vCPUs (Intel Xeon).", "Together these used 30 vCPU-minutes."]}}